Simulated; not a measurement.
{"formula": "Ba2AgAu3Zn4", "space_group": "P-4m2", "property": "surface energy and work function", "of": {"face": "(0 0 1)", "terminations": ["half a plane of Ba, with Zn at 1.32 Å beneath it as cut", "half a plane of Ba, with Au at 1.33 Å beneath it as cut"]}, "method": {"name": "r²SCAN on a slab", "program": "dft", "known_error": "In our r²SCAN tests, work functions were 0.2 eV too low on average and up to 0.7 (37 faces of 16 crystals), and five elements' mean surface energies within 21% of measurement; compounds' are untested."}, "notes": ["The surface stress is rough: in our test on one face of a metal, it went from 0.8 to 1.9 N/m with the mesh and the thickness.", "The cut leaves half of one plane on each side, and a face that ends in a whole plane can have very different values.", "The cut breaks 20.2 Ba–Zn (3.48 to 3.75 Å), 15.7 Ba–Au (3.46 to 3.78 Å), 4.5 Au–Zn (2.65 Å) and 4.5 Ba–Ag (3.46 Å) bonds per nm², for the two new faces together.", "The slab's two sides differ, so its energy and stress are their means, and any pair of numbers is in the order of the terminations.", "The slab is bare and stoichiometric. A learned potential (PET-OMat) chose its cut and starting positions, from which r²SCAN relaxed it, with its middle held. A reconstruction may have been missed, and no other thickness was tried.", "The values leave out spin–orbit coupling."], "structure": {"cell": {"a": 4.723, "c": 10.179}, "sites": [["Ba", "2g", 0, 0.5, 0.2491], ["Ag", "1a", 0, 0, 0], ["Au", "1b", 0.5, 0.5, 0], ["Au", "2g", 0, 0.5, 0.6206], ["Zn", "1c", 0.5, 0.5, 0.5], ["Zn", "1d", 0, 0, 0.5], ["Zn", "2g", 0, 0.5, 0.8807]], "relaxed_in": "r²SCAN", "starting_structure": "a calculated one from the Alexandria database", "slab": {"atoms": 40, "thickness_A": 20.4, "surface_cell": {"a": 6.68, "b": 6.68, "gamma": 90.0}}}, "values": {"mean_surface_energy_J_per_m2": 0.76, "work_function_eV": [2.03, 2.03], "mean_tensile_surface_stress_averaged_over_directions_N_per_m": 0.4, "outer_atoms_move_out_from_slab_middle_A": [{"Ba": -0.24}, {"Ba": -0.3}]}, "ground_state": {"method": "r²SCAN", "program": "dft", "energy_above_hull_meV_per_atom": 18, "magnetic_order": "none"}, "notes_on_the_results": {"notes": ["Another cut of this face gives 0.79 J/m², as the mean of its two sides."]}, "run_times": {"this_property": ["The learned potential PET-OMat, first guess at the structure, which DFT may not use (10 atoms): 10 s on 4 vCPUs (Intel Xeon).", "The learned potential PET-OMat, screening and relaxations of candidate slabs, 3 runs (at most 112 atoms): from 24 s (1 face) to 4.3 min (12 faces) on 16 vCPUs (Intel Xeon), summing to 5.3 min.", "r²SCAN relaxation in a fixed cell, 4 runs (cell with vacuum): from 25 s (20 atoms, 64 k-points, 4 steps) to 1.9 min (40 atoms, 18 k-points, 6 steps) on 16 vCPUs, summing to 5.1 min.", "r²SCAN single point, 8 runs: from 12 s (10 atoms, 1,008 k-points) to 2.5 min (40 atoms, 81 k-points, cell with vacuum) on 16 vCPUs, summing to 8.2 min.", "Together these used 5.0 vCPU-hours.", "These runs were for 4 cuts of its faces together."]}}